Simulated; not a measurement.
{"formula": "CdCl2", "space_group": "R-3m", "property": "the optical frequencies, with the atoms that move in each", "method": {"name": "lattice dynamics at Γ, starting from the crystal as relaxed in r²SCAN", "program": "our DFT code", "run_in": "r²SCAN", "as_run": ["Our DFT code calculated the vibrations at Γ by perturbation theory in r²SCAN, for the relaxed crystal."], "in_general": "The harmonic frequencies at the zone centre of the primitive cell are calculated in the ground state's own method and magnetic order, for a metal or an insulator. They leave out the longitudinal shift, anharmonicity and the rest of the zone, so they can't show that a crystal is stable. Against 15 or more crystals' measurements, r²SCAN's and HSE06's highest frequency was typically 2 or 3% off, more if soft. Our DFT code gives the force constants, or VASP the forces on displaced atoms, from which our own scripts take them. The scripts impose the crystal's symmetry and the acoustic sum rule, and find the modes."}, "notes": ["Our DFT code calculated the vibrations at Γ by perturbation theory in r²SCAN, for the relaxed crystal."], "structure": {"cell": {"a": 3.86, "c": 18.235}, "sites": [["Cd", "3a", 0, 0, 0], ["Cl", "6c", 0, 0, 0.2549]], "relaxed_in": "r²SCAN", "starting_structure": "a measured one from the Crystallography Open Database"}, "values": {"lowest_optical_vibration_at_Γ_in_cm⁻¹": 130, "highest_vibration_at_Γ_without_the_longitudinal_shift_in_cm⁻¹": 223}, "notes_on_the_results": {"notes": ["Optical vibrations at Γ in cm⁻¹, each with the element that has the largest share of its kinetic energy: 130 (×2, 100% Cl), 153 (×2, 61% Cl), 207 (61% Cl), 223 (100% Cl). In a polar crystal these are the transverse frequencies.", "Each element's frequency in cm⁻¹, if one of its atoms moved in every primitive cell, all in step, with the other atoms held, as a root mean square over sites and directions: Cd 107 and Cl 152. That leaves out the forces between an atom and its own copies, the nearest 3.9 Å away, so an atom that moved alone could be far faster. The root mean square of all the frequencies at Γ, with the three acoustic ones as zero, is 139 cm⁻¹."]}, "run_times": {"this_calculation": ["Our DFT code, r²SCAN DFPT Γ-point phonons with their ground state (3 atoms, 108 k-points): 12 s on 4 vCPUs (AMD EPYC)."]}}